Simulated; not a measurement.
{"formula": "Rb2SnBr6", "space_group": "Fm-3m", "property": "an insulator's quasiparticle gap, as photoemission measures it", "method": {"name": "G₀W₀, starting from the crystal as relaxed in r²SCAN+rVV10", "program": "dft", "settings": {"start": "PBE"}, "as_run": ["G₀W₀ from PBE, by the DFT code, on the structure that r²SCAN+rVV10 relaxed in the DFT code, with the screening's full dependence on frequency and without spin–orbit coupling or phonons."], "by_quantity": ["band gap, least direct gap: G₀W₀ from PBE"], "in_general": "One step of many-body perturbation theory corrects a starting functional's band edges for screened exchange and correlation. Excitons, phonons and spin–orbit coupling, which usually lower absorption edges, are left out. Started from r²SCAN it averaged 0.1 eV above 24 simple solids' measured gaps, and started from HSE06 0.3, scattering by 0.2. From r²SCAN, shallow filled d levels left gaps too narrow, by 1.4 eV in CuCl and 0.5 in ZnO, probably partly because our basis is incomplete. The DFT code calculates the quasiparticle levels. Our own scripts extrapolate them in plane waves and k-points, interpolate the corrections onto the crystal's denser bands, and for heavy atoms may estimate spin–orbit coupling from its effect in r²SCAN.", "caveats": ["One step of GW depends on its start. From PBE it usually leaves gaps too narrow, most with shallow filled d levels, or where it more than doubles PBE's gap."]}, "notes": ["G₀W₀ from PBE, by the DFT code, on the structure that r²SCAN+rVV10 relaxed in the DFT code, with the screening's full dependence on frequency and without spin–orbit coupling or phonons."], "structure": {"cell": {"a": 10.588}, "sites": [["Rb", "8c", 0.25, 0.25, 0.25], ["Sn", "4a", 0, 0, 0], ["Br", "24e", 0.2468, 0, 0]], "relaxed_in": "r²SCAN+rVV10", "starting_structure": "a calculated one from the Materials Project"}, "values": {"band_gap_by_G₀W₀_from_PBE_in_eV": 3.19, "least_direct_gap_by_G₀W₀_from_PBE_in_eV": 3.19, "excess_of_the_least_direct_gap_over_the_band_gap_by_G₀W₀_from_PBE_in_eV": 0}, "notes_on_the_results": {"notes": ["Band gap by G₀W₀: 3.19 eV, direct, at Γ. Other k-points, in another valley or along a flat band, lie so near an edge in energy that whether the gap is direct is too close to tell. Taken at face value, the valence band is 0.02 eV lower at X than at Γ.", "In PBE, G₀W₀'s two edge states lie 1.20 eV apart. With bare exact exchange in place of PBE's exchange and correlation they would lie 8.2 eV apart, so screening takes back 5.0 eV. The quasiparticles' weights Z are 0.77 at the top and 0.80 at the bottom.", "Convergence: 64 k-points, with the screening and the empty bands cut off at 100 eV, give an unconverged 3.08 eV. Extrapolating the mesh, from 16 and 64 points, changes that by +0.01 eV. Extrapolating the basis, by runs with harder PAW files and cutoffs of up to 260 eV on a coarser mesh, and by a remainder that is fitted to higher cutoffs in small cells, changes it by +0.10 eV. The numerical error is about ±0.06 eV, mostly from the basis.", "Spin–orbit coupling narrows r²SCAN's gap by 0.09 eV."], "on_the_method": {"caveats": ["The numerical error is about ±0.06 eV, mostly from the basis."], "uncertainty_of_the_calculation": {"band gap": "0.06 eV"}}}, "run_times": {"this_calculation": ["G₀W₀@PBE quasiparticle energies with their ground state, 5 runs (9 atoms): from 31 s (4 k-points, 711 bands, 100 eV screening cutoff) to 3.1 min (4 k-points, 1,499 bands, 165 eV screening cutoff) on 4 vCPUs (AMD EPYC), summing to 6.5 min.", "G₀W₀@PBE quasiparticle energies with their ground state, 2 runs (9 atoms): 4.2 min (4×4×4 k-mesh, 711 bands, 100 eV screening cutoff) and 4.3 min (4 k-points, 2,896 bands, 260 eV screening cutoff) on 16 vCPUs.", "r²SCAN+rVV10 single point with band energies (9 atoms, 3×3×3 k-mesh, bands at 4 k-points): 3 s on 4 vCPUs (AMD EPYC).", "r²SCAN single point, 2 runs (9 atoms): 6 s (3×3×3 k-mesh) and 6 s (5×5×5 k-mesh) on 4 vCPUs (AMD EPYC).", "r²SCAN single point with band energies, 2 runs (9 atoms, 3×3×3 k-mesh): 4 s (bands at 2 k-points) and 7 s (bands at 20 k-points) on 4 vCPUs (AMD EPYC).", "r²SCAN+SOC single point with band energies (9 atoms, 3×3×3 k-mesh, with a search for the band edges over many further k-points): 8 s on 16 vCPUs (Intel Xeon).", "Together these used 2.8 vCPU-hours."]}}